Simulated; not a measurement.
{"formula": "Ba3SrPu2O9", "space_group": "C2/m", "property": "refractive index and optical absorption", "method": {"name": "r²SCAN by independent particles, moved to HSE06's gap, without excitons, local fields, phonons or spin–orbit coupling", "program": "dft", "known_error": "We have no test on magnets, and in our tests on 54 other crystals with direct gaps over 1.2 eV, it missed the refractive index measured below the gap by 3% on average."}, "notes": ["Spin–orbit coupling, which is left out, splits a partly filled f shell, and may change the gap and this spectrum markedly.", "The onsets share the error of HSE06's gap. We have no test on such magnets, and in our tests on four magnetic dioxides of actinides HSE06 missed the measured gap by 0.3 eV on average.", "The remaining notes are on the crystal's structure and ground state.", "A partly filled 5f shell has several states in r²SCAN, and a calculation can end in one that is up to 0.1 eV per atom above the lowest, with another gap and another ranking of the magnetic orders. An order of the 5f electrons can distort a crystal far more here than it really does: in our tests it strained a cubic one by 3.5%.", "r²SCAN puts the filled 5f levels of plutonium too high and the empty ones too low, so the real gap may be much wider than r²SCAN's, as it was by 1.5 to 2 eV in our tests of three dioxides.", "With spin–orbit coupling a gap in r²SCAN is usually too narrow, so it needn't be nearer the real one than the gap without.", "r²SCAN can choose the wrong magnetic order, or give one to a crystal that really has none."], "caution": "Some of these results are doubtful; see the notes after them.", "structure": {"cell": {"a": 10.834, "b": 6.199, "c": 7.679, "beta": 90.68}, "sites": [["Ba", "2a", 0, 0, 0], ["Ba", "4i", 0.3269, 0, 0.3429], ["Sr", "2c", 0, 0, 0.5], ["Pu", "4i", 0.3267, 0, 0.8367], ["O", "2b", 0, 0.5, 0], ["O", "4e", 0.25, 0.25, 0], ["O", "4i", 0.1545, 0, 0.72], ["O", "8j", 0.1169, 0.2641, 0.3385]], "relaxed_in": "r²SCAN", "starting_structure": "a calculated one from the Alexandria database"}, "values": {"refractive_index_at_long_wavelengths": 2.04, "electronic_permittivity": 4.16, "refractive_index_at_589_nm": 2.1, "refractive_index_at_589_nm_by_polarisation": {"nearly perpendicular to the bc plane": 2.1, "at 3° from c": 2.1, "along b": 2.12}, "birefringence_at_long_wavelengths": 0.011, "birefringence_at_589_nm": 0.018, "abbe_number": null, "onset_of_direct_absorption_at_1_per_μm_eV": 2.86, "onset_above_band_gap_eV": 0.21, "onset_of_direct_absorption_at_10_per_μm_eV": 4.4, "direct_absorption_at_589_nm_per_μm": 0, "efficiency_of_an_ideal_solar_cell_0.5_μm_thick_by_direct_absorption_percent": 6.6}, "ground_state": {"method": "r²SCAN", "program": "dft", "energy_above_hull_meV_per_atom": 34, "magnetic_order": "ferromagnetic", "kind_of_order_is_decided_in_this_method": false}, "notes_on_the_results": {"notes": ["Every transition is moved up by 1.59 eV, which makes the least direct gap 2.64 eV, as in HSE06. That is also its band gap.", "The transition across r²SCAN's least direct gap, at Γ, is forbidden or nearly so: its Kane energy 2|p|²/m is under 0.01 eV. The first transition at that point whose mean Kane energy is 1 eV or more lies 2.91 eV higher.", "Some polarisation reaches 1 per μm at 2.72 eV, and each has done so by 2.97 eV. But they don't all reach it at once until 3.16 eV.", "Up to 10 eV, the mean ε₂, smoothed by 0.1 eV, has peaks of 0.57 at 3.7 eV, 1.4 at 4.6 eV, 4.9 at 6.9 eV and 4.7 at 9.1 eV.", "The mean index rises by 0.0626 from 656 to 486 nm, for an Abbe number of 17.6, which doesn't count, since the crystal absorbs at or near those wavelengths.", "Sunlight (AM1.5G) offers 4.6 mA/cm² above the band gap of 2.64 eV, of which a film 500 nm thick on a mirror, with no reflection at its front, absorbs 3.1. With only the radiative loss of a perfect absorber with that gap, a film's efficiency would be 6.6%. That is as uncertain as the absorption near the edge.", "The shift exceeds the gap that it corrects, so the strength of the absorption near the edge is uncertain. Where that absorption is strong, the index is uncertain too, even at long wavelengths. In a magnet one shift for all transitions is crude, and those within an ion's own shell, which colour many such crystals, are missing. With Pu, spin–orbit coupling could lower the edge by anything from almost nothing to about 1.2 eV, and no value from this spectrum is corrected for that. If p, d or f levels of Pu form a band edge, spin–orbit coupling mixes them, which can brighten a weak or forbidden transition, though not one that parity forbids, and can shrink the spread between polarisations. r²SCAN misplaces the f levels of Pu, so the transitions from or to them are unreliable.", "The remaining notes are on the crystal's structure and ground state.", "The crystal's relaxation began in space group P-3m1 with 15 atoms in the primitive cell, and didn't keep that symmetry.", "The ground state's moments on plutonium are the spins alone, without the orbital moments that spin–orbit coupling brings. The real moments on plutonium, and their order, may be quite different, or they may vanish."]}, "run_times": {"this_property": ["HSE06 single point with band energies, 2 runs (15 atoms, 36 k-points, bands at 5 k-points, spin-polarised): 9.7 to 11 min each on 16 vCPUs (Intel Xeon).", "PBEsol+U single point, 2 runs (15 atoms, 16 k-points, spin-polarised): 16 to 94 s each on 4 vCPUs (Intel Xeon).", "PBEsol+U search for the lowest filling of the orbitals (15 atoms, 16 k-points, spin-polarised, light settings): 64 s on 4 vCPUs (Intel Xeon).", "r²SCAN single point with independent-particle optics, 2 runs (15 atoms, 144 k-points, spin-polarised): 86 s (1 k-point for the optics, 65 empty bands) and 15 min (97 empty bands, k·p interpolation between the k-points) on 16 vCPUs (Intel Xeon).", "Together these used 9.9 vCPU-hours."]}}